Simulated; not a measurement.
{"formula": "CdInF3", "space_group": "C2/m", "property": "refractive index and optical absorption", "method": {"name": "r²SCAN+rVV10 by independent particles, moved to HSE06's gap, without excitons, local fields, phonons or spin–orbit coupling", "program": "dft", "known_error": "In our tests on 54 crystals with direct gaps over 1.2 eV, it missed the refractive index measured below the gap by 3% on average, while Abbe numbers were about a quarter too high, and absorption near the edge was often only half the measured."}, "notes": ["Local fields would lower the index and the absorption most for light polarised perpendicular to its layers. In our tests on four layered semiconductors, that index less the one within the layers was 0.2 to 0.6 too high, so a large birefringence may be half the real one, and a small one many times too small or of the wrong sign.", "The onsets share the error of HSE06's gap. In our tests on 31 oxides and halides of Zn, Cd, Ga, In, Ge, Sn or Sb, HSE06's gap was nearly always narrower than the measured one, by 0.55 eV on average.", "Coordinates of k are in the reciprocal axes of the conventional cell."], "caution": "The crystal's structure or ground state is in some doubt; see the notes after the results.", "structure": {"cell": {"a": 13.164, "b": 3.582, "c": 7.438, "beta": 111.46}, "sites": [["Cd", "4i", 0.1238, 0, 0.4272], ["In", "4i", 0.368, 0, 0.0901], ["F", "4i", 0.067, 0, 0.6817], ["F", "4i", 0.2861, 0, 0.3864], ["F", "4i", 0.4363, 0, 0.7693]], "relaxed_in": "r²SCAN+rVV10", "starting_structure": "a calculated one from the Alexandria database"}, "values": {"refractive_index_at_long_wavelengths": 2.15, "electronic_permittivity": 4.61, "refractive_index_at_589_nm": 2.49, "refractive_index_at_589_nm_by_polarisation": {"along c": 1.91, "perpendicular to the bc plane": 2.58, "along b": 2.89}, "birefringence_at_long_wavelengths": 0.554, "birefringence_at_589_nm": 0.978, "abbe_number": null, "onset_of_direct_absorption_at_1_per_μm_eV": 2.28, "onset_above_band_gap_eV": 0.78, "onset_of_direct_absorption_at_10_per_μm_eV": 2.86, "direct_absorption_at_589_nm_per_μm": 0, "efficiency_of_an_ideal_solar_cell_0.5_μm_thick_by_direct_absorption_percent": 9.8}, "ground_state": {"method": "r²SCAN+rVV10", "program": "dft", "energy_above_hull_meV_per_atom": 56, "magnetic_order": "none"}, "notes_on_the_results": {"notes": ["Every transition is moved up by 0.68 eV, which makes the least direct gap 2.28 eV, as in HSE06. The band gap in HSE06 is 1.49 eV, and without phonons nothing is absorbed between the two.", "The transition across r²SCAN+rVV10's least direct gap, at a point near k = (0.21, 0, −0.38), is weak: its Kane energy 2|p|²/m is 0.90 eV, as a mean over polarisations. The first transition at that point whose mean Kane energy is 1 eV or more lies 1.63 eV higher.", "Some polarisation reaches 1 per μm at 2.28 eV, and at 2.88 eV all of them do, a spread of 0.60 eV. The first polarisation lies at 34° from a and the last at 4° from c, 81° apart.", "Up to 9 eV, the mean ε₂, smoothed by 0.1 eV, has peaks of 10 at 3.0 eV, 4.1 at 4.0 eV and 2.5 at 7.2 eV.", "The mean index rises by 0.4335 from 656 to 486 nm, for an Abbe number of 3.5, which doesn't count, since the crystal absorbs at or near those wavelengths.", "Sunlight (AM1.5G) offers 29.2 mA/cm² above the band gap of 1.49 eV, of which a film 500 nm thick on a mirror, with no reflection at its front, absorbs 9.1 by direct transitions. With only the radiative loss of a perfect absorber with that gap, a film's efficiency would be 9.8%. With so indirect a gap a real film also absorbs with a phonon's help, as silicon does, and could be far more efficient.", "The remaining notes are on the crystal's structure and ground state.", "At its size, the gap in r²SCAN+rVV10 is typically 20 to 40% too narrow, by our tests, and can be under half the real one."]}, "run_times": {"this_property": ["HSE06 single point with band energies (10 atoms, 108 k-points, bands at 4 k-points): 28 s on 16 vCPUs (Intel Xeon).", "r²SCAN+rVV10 single point with independent-particle optics (10 atoms, 200 k-points, 100-point k-mesh for the optics, 88 bands, k·p interpolation between the k-points): 57 s on 4 vCPUs (Intel Xeon).", "r²SCAN+rVV10 single point with independent-particle optics (10 atoms, 200 k-points, 1 k-point for the optics, 16 empty bands): 32 s on 4 vCPUs (Intel Xeon).", "Together these used 13 vCPU-minutes."]}}